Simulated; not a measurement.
{"formula": "CoNb3(PO4)6", "space_group": "P1", "property": "electric field gradients and quadrupole couplings", "method": {"name": "r²SCAN+U (U = 2.3 eV on Co)", "program": "dft", "known_error": "In our tests on 74 crystals, none a known magnet or with a U, 83 quadrupole couplings lay typically 10% from the measured ones, but small ones can be far off, and in four salts with nearly degenerate d orbitals Fe's Mössbauer splittings were mostly 1.6 to 3 times too large."}, "notes": ["The gradients are for atoms at rest. Vzz is the tensor's principal value of largest size. A coupling is the size of eQVzz/h, for the isotope's tabulated quadrupole moment Q (Stone, IAEA, INDC(NDS)-0833, 2021). A site's number counts its element's sites in the structure's order.", "The gradients are those of the magnetic state, whose order, uneven filling of the orbitals or slight distortion can give a site a gradient or an asymmetry that the structure's symmetry forbids. Where it makes a site's atoms differ, the largest is given. An NQR line leaves out the hyperfine field of that order, which would split it.", "The remaining notes are on the crystal's structure and ground state.", "In our tests on oxides, the gap in r²SCAN with a U missed measured ones by 0.5 eV on average, and was about as often too wide as too narrow.", "r²SCAN+U can choose the wrong magnetic order, or give one to a crystal that really has none.", "With a U, an order of the d orbitals can distort a crystal far more than it really does."], "caution": "Some of these results are doubtful; see the notes after them.", "structure": {"cell": {"a": 8.62, "b": 8.632, "c": 8.903, "alpha": 90.33, "beta": 118.66, "gamma": 119.93}, "sites": [["Co", "1a", 0, 0, 0], ["Nb", "1a", 0.4298, 0.7163, 0.1456], ["Nb", "1a", 0.4351, 0.2202, 0.6516], ["Nb", "1a", 0.997, 0.4997, 0.4963], ["P", "1a", 0.2044, 0.8268, 0.3141], ["P", "1a", 0.2121, 0.8936, 0.8268], ["P", "1a", 0.4897, 0.3826, 0.315], ["P", "1a", 0.5047, 0.6178, 0.8232], ["P", "1a", 0.9333, 0.3204, 0.8233], ["P", "1a", 0.9349, 0.1098, 0.3149], ["O", "1a", 0.0443, 0.8379, 0.1519], ["O", "1a", 0.056, 0.9021, 0.8519], ["O", "1a", 0.0824, 0.6455, 0.3529], ["O", "1a", 0.0871, 0.7288, 0.6565], ["O", "1a", 0.1221, 0.505, 0.9841], ["O", "1a", 0.1327, 0.145, 0.4898], ["O", "1a", 0.291, 0.5653, 0.6533], ["O", "1a", 0.3141, 0.2084, 0.1553], ["O", "1a", 0.3459, 0.994, 0.4876], ["O", "1a", 0.3525, 0.0752, 0.7979], ["O", "1a", 0.3621, 0.8114, 0.2877], ["O", "1a", 0.3684, 0.8689, 0.9885], ["O", "1a", 0.4772, 0.5546, 0.287], ["O", "1a", 0.4844, 0.6237, 0.9858], ["O", "1a", 0.4994, 0.3605, 0.4902], ["O", "1a", 0.5178, 0.4477, 0.7981], ["O", "1a", 0.6883, 0.7976, 0.8437], ["O", "1a", 0.7088, 0.4416, 0.3507], ["O", "1a", 0.7253, 0.2842, 0.798], ["O", "1a", 0.735, 0.9271, 0.2876], ["O", "1a", 0.9121, 0.2715, 0.3461], ["O", "1a", 0.9237, 0.3603, 0.6515], ["O", "1a", 0.9473, 0.1567, 0.8458], ["O", "1a", 0.9495, 0.1034, 0.154]], "relaxed_in": "r²SCAN+U (U = 2.3 eV on Co)", "starting_structure": "a calculated one from the Materials Project"}, "values": {"sites": {"Co": {"Vzz_1e21_V_per_m2": 21.2, "asymmetry": 0.18, "isotope": "59Co", "quadrupole_coupling_size_MHz": 215, "highest_NQR_line_MHz": 45.9}, "Nb1": {"Vzz_1e21_V_per_m2": 3.18, "asymmetry": 0.44, "Vzz_axis": "at 51° to its shortest bond (to O)", "isotope": "93Nb", "quadrupole_coupling_size_MHz": 24.6, "highest_NQR_line_MHz": 4.04}, "Nb2": {"Vzz_1e21_V_per_m2": -1.11, "asymmetry": 0.88, "Vzz_axis": "at 16° to its shortest bond (to O)", "isotope": "93Nb", "quadrupole_coupling_size_MHz": 8.61, "highest_NQR_line_MHz": 1.34}, "Nb3": {"Vzz_1e21_V_per_m2": 2.14, "asymmetry": 0.4, "Vzz_axis": "at 70° to its shortest bond (to O)", "isotope": "93Nb", "quadrupole_coupling_size_MHz": 16.6, "highest_NQR_line_MHz": 2.72}, "P1": {"Vzz_1e21_V_per_m2": -3.31, "asymmetry": 0.27}, "P2": {"Vzz_1e21_V_per_m2": -2.64, "asymmetry": 0.4}, "P3": {"Vzz_1e21_V_per_m2": -3.25, "asymmetry": 0.3}, "P4": {"Vzz_1e21_V_per_m2": -3.7, "asymmetry": 0.22}, "P5": {"Vzz_1e21_V_per_m2": -3.79, "asymmetry": 0.25}, "P6": {"Vzz_1e21_V_per_m2": -2.45, "asymmetry": 0.44}, "O1": {"Vzz_1e21_V_per_m2": 9.57, "asymmetry": 0.09, "isotope": "17O", "quadrupole_coupling_size_MHz": 5.93, "highest_NQR_line_MHz": 1.77}, "O2": {"Vzz_1e21_V_per_m2": 10.1, "asymmetry": 0.16, "isotope": "17O", "quadrupole_coupling_size_MHz": 6.26, "highest_NQR_line_MHz": 1.87}, "O3": {"Vzz_1e21_V_per_m2": 9.23, "asymmetry": 0.07, "isotope": "17O", "quadrupole_coupling_size_MHz": 5.72, "highest_NQR_line_MHz": 1.71}, "O4": {"Vzz_1e21_V_per_m2": 9.8, "asymmetry": 0.06, "isotope": "17O", "quadrupole_coupling_size_MHz": 6.06, "highest_NQR_line_MHz": 1.82}, "O5": {"Vzz_1e21_V_per_m2": 9.72, "asymmetry": 0.1, "isotope": "17O", "quadrupole_coupling_size_MHz": 6.01, "highest_NQR_line_MHz": 1.8}, "O6": {"Vzz_1e21_V_per_m2": 9.8, "asymmetry": 0.03, "isotope": "17O", "quadrupole_coupling_size_MHz": 6.07, "highest_NQR_line_MHz": 1.82}, "O7": {"Vzz_1e21_V_per_m2": 9.62, "asymmetry": 0.11, "isotope": "17O", "quadrupole_coupling_size_MHz": 5.96, "highest_NQR_line_MHz": 1.78}, "O8": {"Vzz_1e21_V_per_m2": 9.76, "asymmetry": 0.17, "isotope": "17O", "quadrupole_coupling_size_MHz": 6.04, "highest_NQR_line_MHz": 1.8}, "O9": {"Vzz_1e21_V_per_m2": 9.66, "asymmetry": 0.04, "isotope": "17O", "quadrupole_coupling_size_MHz": 5.98, "highest_NQR_line_MHz": 1.79}, "O10": {"Vzz_1e21_V_per_m2": 9.4, "asymmetry": 0.06, "isotope": "17O", "quadrupole_coupling_size_MHz": 5.82, "highest_NQR_line_MHz": 1.74}, "O11": {"Vzz_1e21_V_per_m2": 9.28, "asymmetry": 0.07, "isotope": "17O", "quadrupole_coupling_size_MHz": 5.74, "highest_NQR_line_MHz": 1.72}, "O12": {"Vzz_1e21_V_per_m2": 9.79, "asymmetry": 0.12, "isotope": "17O", "quadrupole_coupling_size_MHz": 6.06, "highest_NQR_line_MHz": 1.81}, "O13": {"Vzz_1e21_V_per_m2": 9.38, "asymmetry": 0.05, "isotope": "17O", "quadrupole_coupling_size_MHz": 5.81, "highest_NQR_line_MHz": 1.74}, "O14": {"Vzz_1e21_V_per_m2": 9.56, "asymmetry": 0.13, "isotope": "17O", "quadrupole_coupling_size_MHz": 5.92, "highest_NQR_line_MHz": 1.77}, "O15": {"Vzz_1e21_V_per_m2": 9.76, "asymmetry": 0.05, "isotope": "17O", "quadrupole_coupling_size_MHz": 6.04, "highest_NQR_line_MHz": 1.81}, "O16": {"Vzz_1e21_V_per_m2": 9.17, "asymmetry": 0.07, "isotope": "17O", "quadrupole_coupling_size_MHz": 5.68, "highest_NQR_line_MHz": 1.7}, "O17": {"Vzz_1e21_V_per_m2": 9.67, "asymmetry": 0.05, "isotope": "17O", "quadrupole_coupling_size_MHz": 5.99, "highest_NQR_line_MHz": 1.79}, "O18": {"Vzz_1e21_V_per_m2": 9.24, "asymmetry": 0.03, "isotope": "17O", "quadrupole_coupling_size_MHz": 5.72, "highest_NQR_line_MHz": 1.72}, "O19": {"Vzz_1e21_V_per_m2": 9.24, "asymmetry": 0.08, "isotope": "17O", "quadrupole_coupling_size_MHz": 5.72, "highest_NQR_line_MHz": 1.71}, "O20": {"Vzz_1e21_V_per_m2": 9.48, "asymmetry": 0.08, "isotope": "17O", "quadrupole_coupling_size_MHz": 5.87, "highest_NQR_line_MHz": 1.76}, "O21": {"Vzz_1e21_V_per_m2": 9.38, "asymmetry": 0.05, "isotope": "17O", "quadrupole_coupling_size_MHz": 5.81, "highest_NQR_line_MHz": 1.74}, "O22": {"Vzz_1e21_V_per_m2": 9.58, "asymmetry": 0.07, "isotope": "17O", "quadrupole_coupling_size_MHz": 5.93, "highest_NQR_line_MHz": 1.78}, "O23": {"Vzz_1e21_V_per_m2": 9.79, "asymmetry": 0.21, "isotope": "17O", "quadrupole_coupling_size_MHz": 6.06, "highest_NQR_line_MHz": 1.8}, "O24": {"Vzz_1e21_V_per_m2": 10.1, "asymmetry": 0.11, "isotope": "17O", "quadrupole_coupling_size_MHz": 6.27, "highest_NQR_line_MHz": 1.88}}}, "ground_state": {"method": "r²SCAN+U", "program": "dft", "energy_above_hull_meV_per_atom": 0, "magnetic_order": "ferromagnetic", "kind_of_order_is_decided_in_this_method": false}, "notes_on_the_results": {"notes": ["By Löwdin's projections, Nb1's d orbitals hold 2.88 electrons, and dxy + dx²−y² − (dxz + dyz)/2 − dz² is +0.02, with z along the axis of Vzz; Nb2's d orbitals hold 2.88 electrons, and dxy + dx²−y² − (dxz + dyz)/2 − dz² is −0.01, with z along the axis of Vzz; Nb3's d orbitals hold 2.89 electrons, and dxy + dx²−y² − (dxz + dyz)/2 − dz² is +0.02, with z along the axis of Vzz. These counts move charge from anions to cations, so they compare only between sites with like neighbours, and to about 0.03 electron. A positive imbalance makes Vzz more positive, but uneven p orbitals, which aren't counted, often outweigh it.", "Where the asymmetry is near 1, Vzz's sign and axis say little.", "The remaining notes are on the crystal's structure and ground state.", "The crystal's structure is within 0.1 Å of space group R3.", "The crystal's relaxation began in space group R3 with 34 atoms in the primitive cell, and didn't keep that symmetry.", "The magnetic order is undecided, since the lowest states are too close to rank with confidence. The spins lie 8.6 Å or more apart and hardly couple, so they would be paramagnetic at all but the lowest temperatures.", "The electrons with a U may settle in several states, and this is the lowest that a search found in this cell."]}, "run_times": {"this_property": ["r²SCAN+U single point with electric field gradients (34 atoms, 108 k-points, spin-polarised): 2.6 min on 16 vCPUs (AMD EPYC).", "r²SCAN+U single point (34 atoms, 108 k-points, spin-polarised): 3.0 min on 16 vCPUs (AMD EPYC).", "Together these used 90 vCPU-minutes."]}}